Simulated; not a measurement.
{"formula": "CaPd6Sn6", "space_group": "Immm", "property": "relaxed structure and formation energy", "method": {"name": "r²SCAN", "program": "dft", "known_error": "On alloys and other crystals with few anions or none in our tests, it missed measured formation enthalpies by 0.05 eV per atom and volumes by 1.5% on average. Its competing phases and elements may have used any of our builds. Put on one zero, their energies agreed within 0.13 meV per atom in nine of ten, but about one magnetic run in fifty ended in another state."}, "notes": ["A learned potential took the relaxation's first steps, and DFT finished it. No distortion of lower symmetry was looked for, except any that an order of spins or orbitals brings, so the crystal may be unstable against one.", "The values with spin–orbit coupling rest on a further run, with no atom moved. All the others leave it out.", "The hull is built from a list of measured and predicted phases of these elements, in the same method. Most of those were relaxed by a learned potential and then loosely by DFT, which in a few left the potential's cell as it was.", "In our tests the cohesive energies of 22 transition metals missed by 0.4 eV per atom on average, and a compound carries its elements' errors in proportion.", "The states at the Fermi level are averaged over about 0.1 eV.", "A label such as Pd1 counts that element's sites, in the structure's order.", "The formation energy is relative to fcc Ca, fcc Pd (ferromagnetic in r²SCAN, unlike the real metal; the moments lower that metal by about 10 meV per Pd atom) and grey Sn.", "Our list of phases has no other structure of this formula, so none was compared.", "r²SCAN puts grey tin, the reference for Sn, about 0.1 eV per atom too far below white tin, the metal (against the real difference in Mehl et al., arXiv:2010.07168). So a metal's formation energy can be about 0.1 eV too high for each Sn atom, as our fit to measured intermetallics also finds, with a wide scatter. That changes its energy above the hull only where elemental Sn is a competing phase."], "structure": {"cell": {"a": 5.739, "b": 8.879, "c": 9.903}, "sites": [["Ca", "2a", 0, 0, 0], ["Pd", "4h", 0, 0.2477, 0.5], ["Pd", "8k", 0.25, 0.25, 0.25], ["Sn", "4g", 0, 0.3403, 0], ["Sn", "4i", 0, 0, 0.3347], ["Sn", "4j", 0.5, 0, 0.1678]], "relaxed_in": "r²SCAN", "before_relaxation": {"source": "a calculated one from the Alexandria database", "space_group": "Immm", "cell": {"a": 5.767, "b": 8.986, "c": 9.963}, "sites": [["Ca", "2a", 0, 0, 0], ["Pd", "4h", 0, 0.2505, 0.5], ["Pd", "8k", 0.25, 0.25, 0.25], ["Sn", "4g", 0, 0.34, 0], ["Sn", "4i", 0, 0, 0.3362], ["Sn", "4j", 0.5, 0, 0.1694]]}}, "values": {"formation_energy_eV_per_atom": -0.54, "energy_above_hull_meV_per_atom": 41, "cohesive_energy_eV_per_atom": 4.1, "band_gap_eV": 0.0, "states_at_fermi_level_per_eV_per_atom": 0.43, "unenhanced_sommerfeld_coefficient_mJ_per_K2_per_mol_of_atoms": 1.02, "density_g_per_cm3": 9.15, "volume_Å3_per_atom": 19.41, "magnetic_order": "none", "formation_energy_with_spin_orbit_eV_per_atom": -0.535, "band_gap_with_spin_orbit_eV": 0.0, "states_at_fermi_level_with_spin_orbit_per_eV_per_atom": 0.43, "dimensions_of_bonding": 3, "is_polar": false, "nearest_neighbours_Å": {"Pd–Sn": 2.74, "Sn–Sn": 2.84, "Ca–Sn": 3.02}, "neighbours": {"Ca": "8 Sn (2 at 3.02, 2 at 3.31 and 4 at 3.32 Å)", "Pd1": "6 Sn (2 at 2.74, 2 at 2.79 and 2 at 2.97 Å) and 4 Pd at 2.86 Å", "Pd2": "6 Sn (4 at 2.77 and 2 at 2.97 Å) and 4 Pd (2 at 2.86 and 2 at 2.87 Å)", "Sn1": "7 Sn (1 at 2.84, 2 at 3.58 and 4 at 3.60 Å), 6 Pd at 2.97 Å and 1 Ca at 3.02 Å", "Sn2": "6 Pd (2 at 2.74 and 4 at 2.77 Å), 3 Sn (1 at 3.27 and 2 at 3.31 Å) and 1 Ca at 3.31 Å", "Sn3": "6 Pd (4 at 2.77 and 2 at 2.79 Å), 5 Sn (2 at 3.31, 1 at 3.32 and 2 at 3.58 Å) and 2 Ca at 3.32 Å"}, "shortest_distances_of_other_pairs_Å": {"Ca–Pd": 3.62}, "lowest_mixture_of_other_formulas": [{"formula": "PdSn", "space_group": "Pnma", "share_of_atoms": 0.769, "formation_energy_eV_per_atom": -0.503, "structure_is_from": "the Materials Project"}, {"formula": "CaPdSn", "space_group": "Pnma", "share_of_atoms": 0.231, "formation_energy_eV_per_atom": -0.843, "structure_is_from": "the Materials Project"}], "energy_above_that_mixture_meV_per_atom": 41}, "notes_on_the_results": {"notes": ["The relaxed crystal is itself among the listed phases, one from Alexandria.", "No lower state came from starting with parallel spins."]}, "run_times": {"relaxation_and_ground_state": ["The learned potential PET-MAD, first guess at the structure, which DFT may not use (13 atoms): 11 s on 4 vCPUs (AMD EPYC).", "r²SCAN single point, 4 runs (13 atoms): from 6 s (144 k-points, light settings) to 31 s (144 k-points, spin-polarised, light settings) on 4 vCPUs (AMD EPYC), summing to 66 s.", "r²SCAN single point (13 atoms, 360 k-points): 12 s on 16 vCPUs (AMD EPYC).", "r²SCAN relaxation (13 atoms, 192 k-points, 5 steps): 13 s on 16 vCPUs (AMD EPYC).", "r²SCAN single point with band energies (13 atoms, 180 k-points, bands at 161 k-points): 22 s on 16 vCPUs (AMD EPYC).", "r²SCAN single point with density of states (13 atoms, 75 k-points, 600-point k-mesh for the density of states): 14 s on 16 vCPUs (AMD EPYC).", "r²SCAN+SOC single point with density of states (13 atoms, 75 k-points, 600-point k-mesh for the density of states): 42 s on 16 vCPUs (AMD EPYC).", "Together these used 33 vCPU-minutes."]}}